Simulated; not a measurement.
{"formula": "Si3N4", "crystal": "β-Si3N4", "space_group": "P6_3/m", "property": "how much a point defect lowers the lattice thermal conductivity", "of": {"defect": "Cr on Si's site", "site": "6h (0.1754, 0.406, 0.25)", "charge": 0, "unpaired_electrons": 2, "guest's_distance_from_that_site_in_r²SCAN_Å": 0.07, "masses_amu": {"Cr": 52.0, "Si": 28.1}, "1e20_per_cm3_as_percent_of_the_atoms": 0.1}, "series": ["Defects on Si's site in β-Si3N4, at a charge of 0, as scatterers of heat", "Cr on Si's site in β-Si3N4, at each charge, as a scatterer of heat", "Cr on Si's site in different crystals, at a charge of 0, as a scatterer of heat"], "method": {"programs": "VASP 6.6.1 for the forces, phono3py 4.13 for three-phonon scattering and the Boltzmann equation, FourPhonon 1.3 for four-phonon scattering, and our own scripts for the sum over the three lowest branches, isotope scattering (by Tamura's formula), relaxations, force constants and T-matrix", "steps": ["The defect's spin and starting structure were taken from a separate search of ours in VASP, among several structures. By that search's energies in r²SCAN, set against HSE06's band edges, this is its stable charge for Fermi levels from 1.05 to 2.98 eV above the valence-band top, in a gap of 5.77 eV.", "It was relaxed in r²SCAN in supercells of 84 and 210 sites, and from r²SCAN's structure in HSE06 and in PBEsol in 84, each at that method's own lattice constants, with its spin held. Its distances and stretching constants are given for the large supercell in r²SCAN, and for the small one in the other two. ", "In each of those, force constants were calculated for the guest and its first neighbours, and for any far-moved or spin-bearing atoms and their neighbours, by moves of ±0.02 Å, with symmetry used for equivalent atoms. In r²SCAN's small supercell that was done for the nearest 17 atoms, out to about the second neighbours, and every method takes the outer ones' part from there. HSE06 and PBEsol take the change from the small supercell to the large one from r²SCAN. Further out, to about 9 Å, the change in the force constants comes from the defect's strain and the pure crystal's third-order constants.", "Each phonon's rate of scattering is the T-matrix's, which holds to all orders for one defect in an endless crystal (after Mingo and others, 2010). It's averaged over the defect's orientations, multiplied by the concentration, and added to the phonon's other rates. A rate that is given for a frequency is a weighted mean over the phonons within about 12% of it, each scaled to it as the fourth power (or within about 20% and as the square, for the pure crystal's). So near a sharp resonance it can be far from the rate at that very frequency. Mass and bonds interfere, so their separate parts don't add up to the whole. A resonance here is a frequency at which one scattering channel's phase shift rises through an odd multiple of π/2, where that channel scatters as strongly as it can. It may be sharp or very broad, and is counted only if the shift goes on by at least 0.1π before it falls back. The shifts are found with the crystal's spectrum smoothed over about 0.2% of its highest frequency, so a resonance that needs a sharper feature of that spectrum, such as a flat band's edge, isn't counted. In 200 tests on coarser grids of frequencies and wavevectors, 96% gave the same result within 3%. In the others the lowest resonance moved by up to 60%, or was found on only one grid.", "The pure crystal was relaxed in each method, at 0 K and with no thermal expansion. HSE06's was relaxed in r²SCAN with the hybrid's change in the forces and stress added, as found in a supercell of 84 atoms.", "Its harmonic force constants come from moving each atom by ±0.02 Å, in r²SCAN in a supercell of 210 atoms. HSE06's and PBEsol's are those, plus the method's own difference from r²SCAN in 84 atoms. Each supercell has one k-point, away from Γ, and a cutoff of 420 eV. The dipoles' long-range part has VASP's Born charges in PBEsol, and the electronic permittivity in r²SCAN from our DFT code. It's multiplied by 1.01 in HSE06 and 0.93 in PBEsol, as fitted to their distant force constants.", "Its third- and fourth-order constants were fitted to the forces in small, randomly shaken supercells, in r²SCAN and in PBEsol. HSE06 has no fit of its own. It takes r²SCAN's, with the third order multiplied by 1.01, the ratio of the two methods' cubic forces in one shaken supercell.", "The conductivity is the lattice's alone, with three-phonon, four-phonon and natural isotope scattering, and is a mean over directions unless one is named. Relaxation times were summed over a mesh of 1,701 wavevectors, except in the three lowest branches, which our own script summed over 6,000 distinct ones that crowd towards Γ. There the three- and four-phonon rates are interpolated, with the three-phonon ones near Γ calculated on meshes two and four times as fine. For longer waves than were calculated, both are taken to fall as the square of the frequency. What the full solution of the Boltzmann equation adds to the relaxation times' result was taken from a mesh of 275 wavevectors, and the tunnelling between branches was added."], "known_error": "This method missed our pass mark against measurements at 300 K. For 11 impurities that give few free carriers, r²SCAN's added thermal resistivity is typically off by a factor of 1.6, either way, where the mark was 1.5. The worst three are off by 2.5 to 3, and the conductivity itself typically by 22%. Of 21 pairs of their samples that differ clearly, 15 are in the right order. A twelfth impurity gave no result. The change in the force constants is cut off beyond the nearest atoms, in every method alike. Against r²SCAN's own forces for a frozen sound wave, on ten dopants, that put the bonds' part of the scattering off by about 10% in the middle of the acoustic band, and by a typical factor of 1.5 (2.7 at worst) at the lowest frequencies tested, either way. Against published calculations of 12 defects, r²SCAN's added resistivity is within 40% for nine. For three shallow dopants it's about two to four times smaller than theirs, which we haven't explained."}, "results": {"r²SCAN": {"mean_conductivity_at_300_K_W_per_m_K": {"pure": 208, "1e17 per cm³": 208, "1e18 per cm³": 205, "1e19 per cm³": 181, "1e20 per cm³": 109, "1e21 per cm³": 48.0}, "defects_per_cm3_that_lower_it_by": {"a tenth": 7.2e+18, "half": 1.2e+20}, "with_1e20_defects_per_cm3": {"fall_at_300_K_percent": 47, "added_thermal_resistivity_at_300_K_m_K_per_kW": 4.3, "conductivity_at_300_K_with_part_of_the_scattering_W_per_m_K": {"the change of mass alone": 162, "the change of the bonds alone": 134}, "other_conductivities_W_per_m_K": {"across c, at 300 K": {"pure": 143, "with_defects": 84.6}, "along c, at 300 K": {"pure": 337, "with_defects": 159}, "at 200 K": {"pure": 395, "with_defects": 165}, "at 400 K": {"pure": 137, "with_defects": 83.1}, "at 600 K": {"pure": 80.8, "with_defects": 57.2}, "with boundaries that limit free paths to 20 nm, at 300 K": {"pure": 25.1, "with_defects": 18.6}, "with boundaries that limit free paths to 100 nm, at 300 K": {"pure": 66.8, "with_defects": 37.0}, "with boundaries that limit free paths to 1000 nm, at 300 K": {"pure": 143, "with_defects": 66.5}}, "below_which_half_of_the_heat_is_carried_by_relaxation_times_at_300_K": {"frequency_THz": {"pure": 5.0}, "free_path_nm": {"pure": 260}}, "mean_scattering_rates_of_phonons_at_300_K_per_ns": {"2 THz": {"by_the_defects": 0.52, "by_their_mass_alone": 0.1, "by_their_bonds_alone": 0.34, "in_the_pure_crystal": 5.8}, "3 THz": {"by_the_defects": 7.0, "by_their_mass_alone": 0.75, "by_their_bonds_alone": 4.2, "in_the_pure_crystal": 13}, "4 THz": {"by_the_defects": 18, "by_their_mass_alone": 2.1, "by_their_bonds_alone": 7.0, "in_the_pure_crystal": 17}, "6 THz": {"by_the_defects": 160, "by_their_mass_alone": 20, "by_their_bonds_alone": 56, "in_the_pure_crystal": 37}, "8 THz": {"by_the_defects": 130, "by_their_mass_alone": 37, "by_their_bonds_alone": 99, "in_the_pure_crystal": 52}, "12 THz": {"by_the_defects": 100, "by_their_mass_alone": 29, "by_their_bonds_alone": 82, "in_the_pure_crystal": 86}}}, "lowest_resonance": {"frequency_THz": 5.4}, "the_guest's_neighbours": [{"to": "1 N", "distance_Å": 1.8, "stretching_constant_eV_per_Å2": 18.3}, {"to": "3 N", "distance_Å": 1.84, "stretching_constant_eV_per_Å2": 14.7}], "Si's_neighbours_in_the_pure_crystal": [{"to": "4 N", "distance_Å": 1.73, "stretching_constant_eV_per_Å2": 15.8}], "principal_stiffnesses_against_moving_that_atom_alone_eV_per_Å2": {"Cr": [25.3, 31.8, 33.9], "Si in the pure crystal": [33.6, 36.5, 38.8]}}, "HSE06": {"mean_conductivity_at_300_K_W_per_m_K": {"pure": 207, "1e17 per cm³": 207, "1e18 per cm³": 204, "1e19 per cm³": 182, "1e20 per cm³": 111, "1e21 per cm³": 49.1}, "defects_per_cm3_that_lower_it_by": {"a tenth": 7.7e+18, "half": 1.3e+20}, "with_1e20_defects_per_cm3": {"fall_at_300_K_percent": 46, "added_thermal_resistivity_at_300_K_m_K_per_kW": 4.2, "conductivity_at_300_K_with_part_of_the_scattering_W_per_m_K": {"the change of mass alone": 162, "the change of the bonds alone": 138}, "other_conductivities_W_per_m_K": {"across c, at 300 K": {"pure": 143, "with_defects": 86.0}, "along c, at 300 K": {"pure": 336, "with_defects": 162}, "at 200 K": {"pure": 391, "with_defects": 168}, "at 400 K": {"pure": 137, "with_defects": 84.8}, "at 600 K": {"pure": 81.0, "with_defects": 58.2}, "with boundaries that limit free paths to 20 nm, at 300 K": {"pure": 25.3, "with_defects": 19.1}, "with boundaries that limit free paths to 100 nm, at 300 K": {"pure": 67.2, "with_defects": 38.2}, "with boundaries that limit free paths to 1000 nm, at 300 K": {"pure": 143, "with_defects": 68.6}}, "below_which_half_of_the_heat_is_carried_by_relaxation_times_at_300_K": {"frequency_THz": {"pure": 5.0}, "free_path_nm": {"pure": 260}}, "mean_scattering_rates_of_phonons_at_300_K_per_ns": {"2 THz": {"by_the_defects": 0.49, "by_their_mass_alone": 0.1, "by_their_bonds_alone": 0.31, "in_the_pure_crystal": 6.0}, "3 THz": {"by_the_defects": 6.4, "by_their_mass_alone": 0.75, "by_their_bonds_alone": 3.7, "in_the_pure_crystal": 13}, "4 THz": {"by_the_defects": 17, "by_their_mass_alone": 2.1, "by_their_bonds_alone": 6.3, "in_the_pure_crystal": 17}, "6 THz": {"by_the_defects": 150, "by_their_mass_alone": 20, "by_their_bonds_alone": 47, "in_the_pure_crystal": 37}, "8 THz": {"by_the_defects": 120, "by_their_mass_alone": 37, "by_their_bonds_alone": 89, "in_the_pure_crystal": 53}, "12 THz": {"by_the_defects": 96, "by_their_mass_alone": 29, "by_their_bonds_alone": 76, "in_the_pure_crystal": 86}}}, "lowest_resonance": {"frequency_THz": 7.1}, "the_guest's_neighbours": [{"to": "1 N", "distance_Å": 1.79, "stretching_constant_eV_per_Å2": 18.5}, {"to": "3 N", "distance_Å": 1.83, "stretching_constant_eV_per_Å2": 14.9}], "Si's_neighbours_in_the_pure_crystal": [{"to": "4 N", "distance_Å": 1.73, "stretching_constant_eV_per_Å2": 16.1}], "principal_stiffnesses_against_moving_that_atom_alone_eV_per_Å2": {"Cr": [26.4, 32.4, 34.7], "Si in the pure crystal": [33.9, 37.0, 39.3]}}, "PBEsol": {"mean_conductivity_at_300_K_W_per_m_K": {"pure": 165, "1e17 per cm³": 164, "1e18 per cm³": 162, "1e19 per cm³": 145, "1e20 per cm³": 88.6, "1e21 per cm³": 38.6}, "defects_per_cm3_that_lower_it_by": {"a tenth": 7.8e+18, "half": 1.3e+20}, "with_1e20_defects_per_cm3": {"fall_at_300_K_percent": 46, "added_thermal_resistivity_at_300_K_m_K_per_kW": 5.2, "conductivity_at_300_K_with_part_of_the_scattering_W_per_m_K": {"the change of mass alone": 133, "the change of the bonds alone": 107}, "other_conductivities_W_per_m_K": {"across c, at 300 K": {"pure": 113, "with_defects": 68.0}, "along c, at 300 K": {"pure": 267, "with_defects": 130}, "at 200 K": {"pure": 306, "with_defects": 130}, "at 400 K": {"pure": 110, "with_defects": 68.1}, "at 600 K": {"pure": 65.5, "with_defects": 47.1}, "with boundaries that limit free paths to 20 nm, at 300 K": {"pure": 23.3, "with_defects": 17.5}, "with boundaries that limit free paths to 100 nm, at 300 K": {"pure": 59.0, "with_defects": 33.7}, "with boundaries that limit free paths to 1000 nm, at 300 K": {"pure": 118, "with_defects": 57.7}}, "below_which_half_of_the_heat_is_carried_by_relaxation_times_at_300_K": {"frequency_THz": {"pure": 4.9}, "free_path_nm": {"pure": 210}}, "mean_scattering_rates_of_phonons_at_300_K_per_ns": {"2 THz": {"by_the_defects": 0.74, "by_their_mass_alone": 0.12, "by_their_bonds_alone": 0.49, "in_the_pure_crystal": 7.8}, "3 THz": {"by_the_defects": 8.2, "by_their_mass_alone": 0.84, "by_their_bonds_alone": 4.6, "in_the_pure_crystal": 17}, "4 THz": {"by_the_defects": 24, "by_their_mass_alone": 2.3, "by_their_bonds_alone": 8.4, "in_the_pure_crystal": 21}, "6 THz": {"by_the_defects": 150, "by_their_mass_alone": 23, "by_their_bonds_alone": 73, "in_the_pure_crystal": 45}, "8 THz": {"by_the_defects": 110, "by_their_mass_alone": 31, "by_their_bonds_alone": 93, "in_the_pure_crystal": 66}, "12 THz": {"by_the_defects": 87, "by_their_mass_alone": 29, "by_their_bonds_alone": 67, "in_the_pure_crystal": 110}}}, "lowest_resonance": {"frequency_THz": 5.0}, "the_guest's_neighbours": [{"to": "1 N", "distance_Å": 1.79, "stretching_constant_eV_per_Å2": 18.5}, {"to": "3 N", "distance_Å": 1.84, "stretching_constant_eV_per_Å2": 14.3}], "Si's_neighbours_in_the_pure_crystal": [{"to": "4 N", "distance_Å": 1.74, "stretching_constant_eV_per_Å2": 15.6}], "principal_stiffnesses_against_moving_that_atom_alone_eV_per_Å2": {"Cr": [23.6, 30.5, 33.2], "Si in the pure crystal": [31.8, 35.1, 37.2]}}}, "agreement": "At 300 K, 1e20 of these defects per cm³ lower the mean conductivity by 47% in r²SCAN, 46% in HSE06 and 46% in PBEsol. So the methods roughly agree on the added resistivity, whose largest value is 1.25 times the smallest. Beside that of the Si that it replaces, the guest's mean stiffness is 16% lower in r²SCAN, 15% lower in HSE06 and 16% lower in PBEsol. In every method the change of the bonds alone scatters more than that of mass. The lowest resonance is at 5.4 THz in r²SCAN, 7.1 THz in HSE06 and 5.0 THz in PBEsol.", "structure": {"host": {"cell_in_Å": {"r²SCAN": {"a": 7.605, "c": 2.906}, "HSE06": {"a": 7.598, "c": 2.902}, "PBEsol": {"a": 7.626, "c": 2.911}}, "sites_in_r²SCAN": [["Si", "6h", 0.1754, 0.406, 0.25], ["N", "2c", 0.3333, 0.6667, 0.25], ["N", "6h", 0.3303, 0.299, 0.25]], "starting_structure": "a measured one from the Crystallography Open Database"}, "the_guest's_place_in_r²SCAN_as_fractions_of_the_cell": [0.172, 0.413, 0.25], "nearby_atoms_in_r²SCAN_in_Å_from_the_guest_with_x_along_a_and_y_in_the_plane_of_a_and_b": [["Cr", 0.0, 0.0, 0.0], ["N", 0.28, 1.78, 0.0], ["N", 1.68, -0.76, 0.0], ["N", -0.8, -0.59, 1.56], ["N", -0.8, -0.59, -1.56], ["Si", 0.05, -0.06, -2.94], ["Si", 0.05, -0.06, 2.94], ["Si", -1.15, 2.75, 0.0], ["N", -2.5, 1.66, 0.0], ["Si", 1.89, 2.38, 0.0], ["Si", -2.19, -1.59, 1.47], ["Si", -2.19, -1.59, -1.47], ["Si", 2.48, -1.21, 1.46], ["Si", 2.48, -1.21, -1.46], ["N", -2.14, -2.52, 0.0], ["N", 0.26, 1.67, -2.91], ["N", 0.26, 1.67, 2.91]]}, "notes": {"on all the methods": ["These values are for this defect alone, spread at random, with no clusters or precipitates. The higher concentrations may be far more than the crystal can dissolve.", "Scattering by the defect's spin, or by its hopping between equivalent distortions, is left out.", "Spin–orbit coupling is left out.", "In r²SCAN, the added resistivity at 1e20 per cm³ changes by 1% without the finest mesh of wavevectors, by relaxation times, and by 3.9% if the second neighbours' own force constants come from the strain alone.", "Our conductivity of pure β-Si3N4 is about twice the measured one in r²SCAN and HSE06, and 1.5 times in PBEsol. Li and others (1999) found 69 W/(m K) across c and 180 along it, in single grains of a ceramic, and Tatsumi, Togo and Tanaka (arXiv:1612.08480), who quote that, calculated nearly the same. We haven't explained the gap, though fresh force constants in PBEsol gave our own value again within 5%. So our conductivities, and the shares by which defects lower them, may be much too high.", "The pure crystal's own force constants and scattering rates were calculated once beforehand, in 600 core-hours, which the runs below leave out."]}, "run_times": ["r²SCAN relaxation in VASP (84 atoms): 334 s on 16 vCPUs (Intel Xeon).", "r²SCAN force constants in VASP, 4 runs (84 atoms): 1,177 to 2,033 s each on 16 vCPUs (AMD EPYC, Intel Xeon).", "the change in the force constants, and the supercell's stability, 4 runs: 2 to 3 s each on 4 vCPUs (AMD EPYC, Intel Xeon).", "r²SCAN relaxation in VASP (210 atoms): 1,965 s on 32 vCPUs (AMD EPYC).", "r²SCAN force constants in VASP, 4 runs (210 atoms): 2,593 to 5,086 s each on 32 vCPUs (AMD EPYC).", "the T-matrix, and the Boltzmann equation in phono3py, 3 runs: 171 to 231 s each on 16 vCPUs (AMD EPYC, Intel Xeon).", "the scattering's phase shifts, for any resonances, 3 runs: 83 to 99 s each on 16 vCPUs (AMD EPYC).", "HSE06 relaxation in VASP (84 atoms): 800 s on 32 vCPUs (AMD EPYC).", "HSE06 single point, with the orbitals' phases, in VASP (84 atoms): 285 s on 32 vCPUs (Intel Xeon).", "HSE06 force constants in VASP, 2 runs (84 atoms): 2,712 to 3,526 s each on 32 vCPUs (AMD EPYC, Intel Xeon).", "PBEsol relaxation in VASP (84 atoms): 284 s on 16 vCPUs (AMD EPYC).", "PBEsol force constants in VASP (84 atoms): 1,616 s on 16 vCPUs (AMD EPYC)."]}